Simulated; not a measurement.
{"material": "ZrO2 with Cr on 18.8% of the cation sites and compensating vacancies on 4.69% of the O sites, stress-free", "series": ["ZrO2 with 6 X on cation sites and 3 anion vacancies, in a cell of 32 formula units, stress-free: the element X changes", "Fluorite oxides with 6 Cr on cation sites and 3 anion vacancies, in a cell of 32 formula units, stress-free: the host changes", "ZrO2 with 2n Cr on cation sites and n anion vacancies, in a cell of 32 formula units, stress-free: the number n changes"], "method": "Plane-wave PAW DFT in our DFT code, with static nuclei, in a neutral periodic cell of 32 formula units, Zr26Cr6O61. Structures were searched with the learned potential PET-MAD, which also proposed the steps, and relaxed on r²SCAN+rVV10's forces at the k-point (¼, ¼, ¼). Values in r²SCAN, PBEsol and LDA are each relaxed again in that functional, on its own lattice, and HSE06's are single points on the r²SCAN+rVV10 structures. Energies, gaps and charges are taken on four k-points that include Γ, after a search for lower electronic states, which also tries spin in the main method, and in the others if the gap is narrow. A gap is between the last filled and the first empty level there, a defect's included. The smooth cutoff is centred at 570 eV, or 510 eV in HSE06. The cell's edges are free and its angles held. The polar phase's long axis is a, its polar and spacer layers alternate along b, and its polar axis is c. Space groups are those of the pure oxides. The starting state was tested for a plateau by relaxing its atoms further, towards 0.001 eV/Å, and then its cell if they moved, and any fall of over 0.5 meV per formula unit was kept. The reversed states and any minimum on a route weren't tested so. The cations are in one fixed quasi-random arrangement. The moments of Cr start high and parallel, and there is no Hubbard U. The search for lower states seldom changes that order, though opposed moments can lie lower, and by unlike amounts in different structures. Coordinations are Hoppe's effective ones, with their weighted bond lengths. The dopants' and vacancies' sites aren't searched again in the reversed state, so it can differ in energy. Uniform reversal is a climbing elastic band on which the rows of anions along c are held in step, as is the ions' net shift along a and b. The atoms are otherwise free. A barrier is its top over the starting state. That top wasn't tested for a second unstable direction, so a lower way may lie beside it. The polarisation is half the charge that a reversal moves along c, by Berry phases. Those phases, and the images' and the reversed state's energies, are at (¼, ¼, ¼). The steepest slope is the field along c at which the band's own path would run downhill throughout. Nothing is relaxed in a field, so it only estimates the intrinsic coercive field. Real films switch by nuclei and moving walls, at lower fields. The free path holds no atoms, and its barrier depends on the cell's size. It was searched with PET-MAD, on which its way between the saddles rests. The other methods have only the saddle that is highest in the main one.", "known_errors": ["The checks against measurements give mean differences, for r²SCAN+rVV10 unless another method is named. Our marks were set beforehand. A value's is in brackets, and changes between compositions or stresses have to be within 50% of their size, with 80% going the right way.", "The polarisation by the tetragonal route, against spontaneous ones inferred from Y-doped HfO2 films: 12% off on 3 values (mark 20%). This met our marks.", "That polarisation, against √3 times the remanent one of (111) HfO2 films with Ce, Y or Zr: 2.1 times as large on 5 values (mark 20%); the changes are 46% off; 2 of 2 go the right way. This missed our marks. A remanent value counts only the part of a film that is polar and switches.", "The steepest slope of a uniform reversal's energy against its polarisation, on the route where it's least, against the coercive fields along c of (111) HfO2 films with Ce, Y or Zr: 7.7 times as large on 5 values (mark 50%). This missed our marks. Films switch by nuclei and moving walls.", "Barriers have no measured values. Other dopants weren't checked, nor the effects of vacancies or strain.", "VASP's r²SCAN+rVV10 differs by 4% on 22 barriers (of 74 meV per formula unit on average).", "In undoped crystals, on 24 barriers (of 106 meV per formula unit on average), the differences from the RPA are 5% for r²SCAN+rVV10, 7% for r²SCAN, 5% for PBEsol, 9% for LDA and 12% for HSE06.", "The free path is searched twice, the second time harder, and the lower sound one is kept. ", "Our DFT code warns that the Berry phases' mesh is coarse, but 2×2×4 k-points changed 15 polarisations by 0.3% at most.", "Another quasi-random arrangement of the dopants changed 48 uniform barriers by 11% on average, and 37 meV per formula unit at most."], "doubts": ["Some of these results are doubtful; see the notes after them."], "starting_state": {"r²SCAN+rVV10": {"a_b_c_A": [5.202, 5.036, 5.059], "volume_per_cation_site_A3": 33.13, "by_element": {"Cr": {"coordination": 5.3, "bond_A": 1.99, "bader_charge_e": 1.87}, "Zr": {"coordination": 6.4, "bond_A": 2.129, "bader_charge_e": 2.67}, "O": {"coordination": 3.3, "bond_A": 2.104, "bader_charge_e": -1.32}}, "mean_anion_shifts_from_fluorite_A": {"tetragonal_along_a": 0.334, "polar_along_c": 0.182, "antipolar_along_c": 0.232}, "moment_muB": 18.0}, "gap_eV": {"r²SCAN+rVV10": 2.01, "HSE06": 3.88}}, "uniform_reversal": {"by the tetragonal structure": {"motion": "The threefold oxygens go back through their fluorite sites, and the same layers end polar.", "barrier_meV_per_formula_unit": null, "polarisation_uC_per_cm2": {"r²SCAN+rVV10": 37.2, "r²SCAN": 35.4}, "reversed_state's_energy_meV_per_formula_unit": {"r²SCAN+rVV10": 73.3, "r²SCAN": 73.3}, "no_field": "The r²SCAN+rVV10 band left this route.", "r²SCAN+rVV10": {"tetragonal_minimum": "none, so the band may pass by other structures", "anions'_mean_travel_against_the_cations_A": 0.418, "effective_charge_of_an_anion_over_that_travel_e": -1.93, "images": {"charge_switched_uC_per_cm2": [0.0, 4.3, 9.2, 14.3, 15.6, 19.3, 20.6, 23.0, 21.2, 20.5, 8.4, 0.2, -6.2, 8.8, 25.8, 43.2, 50.7, 56.5, 60.2, 61.8, 74.5], "energy_meV_per_formula_unit": [0.0, 2.2, 5.6, 7.7, 13.4, 18.4, 16.5, 27.3, 47.3, 34.1, 39.4, 46.3, 60.8, 58.8, 56.1, 65.1, 70.6, 73.8, 75.4, 77.0, 73.3], "largest_force_left_eV_per_A": 1.95}}, "top": {"r²SCAN+rVV10": {"a_b_c_A": [5.219, 5.045, 5.064], "volume_per_cation_site_A3": 33.33, "by_element": {"Cr": {"coordination": 5.2, "bond_A": 1.993, "bader_charge_e": 1.86}, "Zr": {"coordination": 6.2, "bond_A": 2.123, "bader_charge_e": 2.68}, "O": {"coordination": 3.2, "bond_A": 2.101, "bader_charge_e": -1.32}}, "mean_anion_shifts_from_fluorite_A": {"tetragonal_along_a": 0.336, "polar_along_c": -0.164, "antipolar_along_c": -0.229}, "moment_muB": 18.0}, "gap_eV": {"r²SCAN+rVV10": 1.43, "HSE06": 3.21}}}, "with the layers changing roles": {"motion": "The spacer layers turn polar as the polar ones turn into spacers. Halfway is the Pbcn structure, or the tetragonal one where the antipolar shift vanishes.", "no_band_to_a_reversed_state": "In r²SCAN+rVV10 the reversed state relaxed to a structure nearer to the tetragonal phase. It ended 0.34 Å rms from the pure tetragonal phase, with 2 atoms over 0.7 Å from its sites, and 17% of the way to the monoclinic phase."}, "across the cation planes": {"motion": "The threefold oxygens go on through a plane of cations, by the Pbcm structure. That moves charge the opposite way to the other two routes.", "barrier_meV_per_formula_unit": {"r²SCAN+rVV10": 175.7, "r²SCAN": 186.8, "PBEsol": 172.5, "HSE06": 202.3}, "polarisation_uC_per_cm2": {"r²SCAN+rVV10": 80.8, "r²SCAN": 81.5, "PBEsol": 80.5}, "reversed_state's_energy_meV_per_formula_unit": {"r²SCAN+rVV10": 31.6, "r²SCAN": 31.8, "PBEsol": 26.6}, "no_field": "In r²SCAN+rVV10, r²SCAN and PBEsol the band takes another way, or is too irregular for one.", "r²SCAN+rVV10": {"anions'_mean_travel_against_the_cations_A": 0.862, "effective_charge_of_an_anion_over_that_travel_e": -2.03, "images": {"charge_switched_uC_per_cm2": [0.0, 4.0, 7.6, 12.8, 19.7, 26.2, 34.7, 48.2, 62.0, 75.7, 90.2, 99.7, 111.0, 123.0, 135.4, 144.1, 151.4, 156.9, 161.5], "energy_meV_per_formula_unit": [0.0, 2.0, 7.0, 21.5, 47.7, 80.2, 110.3, 138.5, 157.5, 171.4, 175.5, 173.4, 166.5, 153.1, 139.2, 81.9, 50.1, 36.4, 31.6], "largest_force_left_eV_per_A": 1.17}}, "top": {"r²SCAN+rVV10": {"a_b_c_A": [5.287, 5.006, 4.902], "volume_per_cation_site_A3": 32.43, "by_element": {"Cr": {"coordination": 5.2, "bond_A": 1.989, "bader_charge_e": 1.85}, "Zr": {"coordination": 6.2, "bond_A": 2.127, "bader_charge_e": 2.66}, "O": {"coordination": 3.1, "bond_A": 2.092, "bader_charge_e": -1.32}}, "mean_anion_shifts_from_fluorite_A": {"tetragonal_along_a": 0.356, "polar_along_c": 0.637, "antipolar_along_c": 0.654}, "moment_muB": 18.0}, "gap_eV": {"r²SCAN+rVV10": 1.69, "HSE06": 3.53}}}}, "lowest_free_path_found": {"search": "PET-MAD relaxed 8 paths, towards 2 reversed states. The one that was kept, by its r²SCAN+rVV10 top, began as the route across the cation planes, taken by single rows of oxygen. It has 8 high summits in PET-MAD, of which r²SCAN+rVV10 refined 1.", "barrier_meV_per_formula_unit": {"r²SCAN+rVV10": 93.0, "HSE06": 95.7}, "PET-MAD": {"deepest_well_on_the_way_under_both_polar_states_meV_per_formula_unit": 45}, "r²SCAN+rVV10": {"barrier_eV_per_cell": 2.98, "barrier_over_the_lowest_uniform_one": 0.53, "rows_of_oxygen_at_the_top": {"under a fifth of the way": 0, "on their way": 1, "over four fifths of the way": 7}}, "top": {"r²SCAN+rVV10": {"a_b_c_A": [5.231, 5.027, 5.05], "volume_per_cation_site_A3": 33.2, "by_element": {"Cr": {"coordination": 4.9, "bond_A": 1.962, "bader_charge_e": 1.84}, "Zr": {"coordination": 6.5, "bond_A": 2.133, "bader_charge_e": 2.68}, "O": {"coordination": 3.2, "bond_A": 2.098, "bader_charge_e": -1.32}}, "mean_anion_shifts_from_fluorite_A": {"tetragonal_along_a": 0.272, "polar_along_c": 1.013, "antipolar_along_c": 0.935}, "moment_muB": 18.0}, "gap_eV": {"r²SCAN+rVV10": 1.45, "HSE06": 3.22}}}, "changes": {"from": "ZrO2, stress-free", "the barrier to uniform reversal across the cation planes, in meV per formula unit": {"r²SCAN+rVV10": 46.6, "r²SCAN": 44.4, "PBEsol": 37.7, "HSE06": 38.5, "methods_agree_on_the_sign": "yes among these, but the polar phase isn't kept in LDA"}, "the barrier on the lowest free path found, in meV per formula unit": {"r²SCAN+rVV10": 50.8, "HSE06": 54.8, "methods_agree_on_the_sign": "yes among these, but the polar phase isn't kept in LDA, and there is no value in r²SCAN and PBEsol", "note": "The two paths lead to different reversed states, by different routes, which the methods can rank differently. The two paths differ in kind, as only one has its rows in step at its top."}, "the polarisation that reverses by the tetragonal structure, in μC/cm²": {"r²SCAN+rVV10": -16.5, "r²SCAN": -16.3, "methods_agree_on_the_sign": "yes among these, but the polar phase isn't kept in LDA, and there is no value in PBEsol"}, "the polarisation that reverses across the cation planes, in μC/cm²": {"r²SCAN+rVV10": 14.3, "r²SCAN": 13.7, "PBEsol": 14.3, "methods_agree_on_the_sign": "yes among these, but the polar phase isn't kept in LDA"}}, "r²SCAN+rVV10_structure_at_the_top_across_the_cation_planes": {"cell_A": [[10.573, 0.0, 0.0], [0.0, 10.013, 0.0], [0.0, 0.0, 9.804]], "fractional_positions": {"Cr": "0.0166 0.9866 0.0226; 0.2601 0.4893 0.2701; 0.4778 0.1973 0.2129; 0.5087 0.4987 0.5026; 0.4820 0.7538 0.6529; 0.7478 0.4959 0.2095", "Zr": "0.0160 0.0232 0.4731; 0.9923 0.2441 0.2093; 0.9601 0.2566 0.7080; 0.0157 0.5115 0.9630; 0.0230 0.5092 0.4594; 0.9857 0.7305 0.2142; 0.9881 0.7440 0.7146; 0.2339 0.0118 0.2054; 0.2392 0.9951 0.7108; 0.2851 0.2607 0.9735; 0.2701 0.2336 0.4731; 0.2372 0.5142 0.7270; 0.2608 0.7262 0.9844; 0.2636 0.7433 0.4688; 0.5133 0.9987 0.9536; 0.5230 0.0155 0.4660; 0.4826 0.2499 0.7156; 0.5110 0.5259 0.9723; 0.4725 0.7424 0.2247; 0.7354 0.0094 0.2278; 0.7347 0.0137 0.7114; 0.7575 0.2316 0.9816; 0.7591 0.2632 0.4528; 0.7305 0.5411 0.7046; 0.7601 0.7324 0.9848; 0.7857 0.7544 0.4629", "O": "0.1258 0.1528 0.0706; 0.1303 0.1475 0.3409; 0.1255 0.1590 0.6158; 0.0805 0.4165 0.2378; 0.2084 0.4250 0.4661; 0.0520 0.4312 0.7343; 0.1927 0.4292 0.9577; 0.1144 0.6464 0.0917; 0.1396 0.6451 0.3402; 0.1275 0.6469 0.5928; 0.1258 0.6601 0.8430; 0.0506 0.9304 0.2119; 0.1990 0.9335 0.4848; 0.0578 0.9298 0.7250; 0.1900 0.9191 0.9865; 0.3789 0.0960 0.0884; 0.3770 0.0988 0.3404; 0.3785 0.0986 0.5937; 0.3613 0.0971 0.8441; 0.3342 0.3203 0.2127; 0.4386 0.3257 0.5098; 0.2984 0.3219 0.7447; 0.4589 0.3332 0.9500; 0.3679 0.5876 0.1071; 0.4133 0.5811 0.3481; 0.3762 0.6006 0.5924; 0.3702 0.6053 0.8490; 0.2962 0.8227 0.2353; 0.4525 0.8198 0.4651; 0.3167 0.8210 0.6915; 0.4424 0.8196 0.0069; 0.6176 0.1300 0.0930; 0.6236 0.1574 0.3376; 0.6281 0.1564 0.5880; 0.6230 0.1527 0.8399; 0.6653 0.4347 0.4094; 0.5609 0.4367 0.7073; 0.6767 0.4147 0.0402; 0.6243 0.6451 0.1257; 0.6292 0.6566 0.5568; 0.6285 0.6480 0.8491; 0.5581 0.9207 0.2481; 0.7044 0.9364 0.4677; 0.5547 0.9231 0.7125; 0.6927 0.9172 0.9617; 0.8690 0.0927 0.0882; 0.8806 0.1057 0.3386; 0.8728 0.1050 0.5860; 0.8675 0.1222 0.8336; 0.8169 0.3246 0.2321; 0.9515 0.3249 0.4750; 0.7946 0.3511 0.6753; 0.9341 0.3299 0.9732; 0.8725 0.5873 0.0999; 0.8765 0.5965 0.3435; 0.8838 0.6041 0.5890; 0.8721 0.6107 0.8461; 0.8009 0.8178 0.2447; 0.9640 0.8283 0.4710; 0.8080 0.8253 0.6955; 0.9362 0.8210 0.0013"}}, "notes_on_the_results": {"doubts": ["The cell that is listed as the polar phase is strongly distorted, and lies 28% of the way to the tetragonal phase. The other energies count from it.", "In LDA, the polar phase relaxed to a structure nearer to the tetragonal phase. It ended 0.42 Å rms from the pure tetragonal phase, with 6 atoms over 0.7 Å from its sites, and 23% of the way to the antipolar phase.", "A force of 0.46 eV/Å is left in the top of the route by the tetragonal structure, so its energy isn't given.", "In PBEsol, the reversed state of the route by the tetragonal structure relaxed to a structure nearer to the tetragonal phase. It ended 0.40 Å rms from the pure tetragonal phase, with 5 atoms over 0.7 Å from its sites, and 39% of the way to the polar phase.", "In r²SCAN, the top of the route by the tetragonal structure didn't settle, so it has no value there.", "In r²SCAN+rVV10 the band by the tetragonal structure doubles back, so its top isn't counted as this route's barrier, and nor are the other methods'.", "In images of the route across the cation planes, our DFT code warned of lower_energy_magnetic_state.", "r²SCAN+rVV10 found no saddle near the free path's top, which was only relaxed across PET-MAD's path, and wasn't relaxed in other functionals.", "The free path's top lies at 0.49 eV a cell in PET-MAD and 2.97 in r²SCAN+rVV10, where an atom has moved 0.43 Å from the path. So the search is a poor guide here, and it wasn't tested that this saddle still joins the two states."]}, "run_times": ["tighter r²SCAN+rVV10 relaxations of the phases in our DFT code, 11 runs (93 atoms): 86 to 419 s each on 8 vCPUs (AMD EPYC, Intel Xeon).", "one route's r²SCAN+rVV10 relaxations and elastic bands in our DFT code, with starts and steps from PET-MAD, 4 runs (93 atoms): 914 to 18,878 s each on 8 vCPUs (AMD EPYC, Intel Xeon).", "a search for paths with PET-MAD, and its r²SCAN+rVV10 saddles in our DFT code, 2 runs (93 atoms): 1,887 to 2,146 s each on 16 vCPUs (AMD EPYC, Intel Xeon).", "r²SCAN+rVV10 single points in our DFT code, with a search for lower electronic states and Bader charges (93 atoms): 3,369 s on 8 vCPUs (Intel Xeon).", "the phases, bands and saddle relaxed again in r²SCAN, in our DFT code, with steps from PET-MAD (93 atoms): 20,517 s on 8 vCPUs (AMD EPYC).", "tighter r²SCAN relaxations of the phases in our DFT code (93 atoms): 908 s on 8 vCPUs (AMD EPYC 9755).", "r²SCAN single points in our DFT code, with a search for lower electronic states (93 atoms): 1,503 s on 8 vCPUs (AMD EPYC 9755).", "the phases, bands and saddle relaxed again in PBEsol, in our DFT code, with steps from PET-MAD (93 atoms): 9,996 s on 8 vCPUs (Intel Xeon).", "tighter PBEsol relaxations of the phases in our DFT code (93 atoms): 551 s on 8 vCPUs (Intel Xeon).", "PBEsol single points in our DFT code, with a search for lower electronic states (93 atoms): 1,361 s on 8 vCPUs (Intel Xeon).", "the phases, bands and saddle relaxed again in LDA, in our DFT code, with steps from PET-MAD (93 atoms): 746 s on 8 vCPUs (Intel Xeon).", "tighter LDA relaxations of the phases in our DFT code (93 atoms): 263 s on 8 vCPUs (Intel Xeon).", "LDA single points in our DFT code, with a search for lower electronic states (93 atoms): 340 s on 8 vCPUs (AMD EPYC).", "HSE06 single points in our DFT code, with a search for lower electronic states (93 atoms): 3,811 s on 16 vCPUs (AMD EPYC).", "r²SCAN+rVV10 single points in our DFT code, with a search for lower electronic states and Berry phases (93 atoms): 5,738 s on 8 vCPUs (AMD EPYC).", "r²SCAN single points in our DFT code, with a search for lower electronic states and Berry phases (93 atoms): 7,510 s on 8 vCPUs (AMD EPYC 9755).", "PBEsol single points in our DFT code, with a search for lower electronic states and Berry phases (93 atoms): 5,267 s on 8 vCPUs (Intel Xeon).", "r²SCAN+rVV10 single points in our DFT code, with a search for lower electronic states (93 atoms): 364 s on 16 vCPUs (AMD EPYC)."]}